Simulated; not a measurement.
{"formula": "C24H18Cl2N2PdS2", "space_group": "P-1", "property": "band gap", "method": {"name": "HSE06, without phonons or spin–orbit coupling, but for the values that name the coupling", "program": "dft", "known_error": ""}, "notes": ["HSE06's band edges were sought on its k-mesh, at points where the ground state's bands lie at or near their edges, and where its own levels pointed to a narrower gap. So a place that symmetry doesn't fix is usually taken from those bands, and is only rough.", "Coordinates of k are in the reciprocal axes of the conventional cell."], "structure": {"cell": {"a": 7.416, "b": 8.875, "c": 8.757, "alpha": 70.45, "beta": 80.53, "gamma": 87.2}, "sites": [["N", "2i", 0.1652, 0.5934, 0.883], ["H", "2i", 0.1308, 0.4875, 0.8734], ["H", "2i", 0.0944, 0.5874, 0.6018], ["H", "2i", 0.1311, 0.8117, 0.3412], ["H", "2i", 0.2221, 0.3259, 0.1115], ["H", "2i", 0.2508, 0.0743, 0.3251], ["H", "2i", 0.3205, 0.1115, 0.5797], ["H", "2i", 0.3907, 0.2971, 0.3419], ["H", "2i", 0.4819, 0.8031, 0.1711], ["H", "2i", 0.4717, 0.4646, 0.6323], ["Pd", "1a", 0, 0, 0], ["C", "2i", 0.1441, 0.7027, 0.5957], ["C", "2i", 0.1672, 0.8289, 0.4492], ["C", "2i", 0.1849, 0.7215, 0.739], ["C", "2i", 0.2337, 0.9762, 0.4405], ["C", "2i", 0.2473, 0.8717, 0.7297], ["C", "2i", 0.2535, 0.5803, 0.0135], ["C", "2i", 0.2733, 0.9974, 0.5811], ["C", "2i", 0.2765, 0.4297, 0.128], ["C", "2i", 0.3249, 0.7144, 0.0342], ["C", "2i", 0.3711, 0.4148, 0.256], ["C", "2i", 0.4235, 0.698, 0.1608], ["C", "2i", 0.4476, 0.548, 0.2718], ["S", "2i", 0.2847, 0.9089, 0.9077], ["Cl", "2i", 0.1094, 0.2506, 0.8231]], "relaxed_in": "r²SCAN+rVV10", "starting_structure": "a measured one from the Crystallography Open Database"}, "values": {"band_gap_eV": 1.97, "gap_type": "indirect", "valence_top_at": "near k = (0.11, 0.08, 0.36)", "conduction_bottom_at": "zone-boundary point k = (0.5, 0.5, 0.5)", "least_direct_gap_eV": 2.01, "least_direct_gap_at": "near k = (0.32, 0.3, 0.37)", "band_gap_with_spin_orbit_eV": 1.98}, "ground_state": {"method": "r²SCAN+rVV10", "program": "dft", "energy_above_hull_meV_per_atom": 216, "band_gap_eV": 1.36, "magnetic_order": "none"}, "notes_on_the_results": {"notes": ["The gap with spin–orbit coupling is HSE06's, plus the 0.01 eV that the coupling adds to the gap in r²SCAN on this structure."]}, "run_times": {"this_property": ["HSE06 single point with band energies (49 atoms, 24 k-points, bands at 6 k-points): 31 s on 32 vCPUs (AMD EPYC).", "r²SCAN single point, 2 runs (49 atoms): 7 s (18 k-points) and 17 s (80 k-points) on 16 vCPUs (AMD EPYC).", "r²SCAN single point with band energies, 2 runs (49 atoms, 18 k-points): 21 s (bands at 53 k-points) and 24 s (bands at 77 k-points) on 16 vCPUs (Intel Xeon).", "r²SCAN+SOC single point with band energies (49 atoms, 18 k-points, with a search for the band edges over many further k-points): 26 s on 16 vCPUs (Intel Xeon).", "Together these used 42 vCPU-minutes.", "Of these, the runs added for a study of the band edges with spin–orbit coupling (methods run: r²SCAN, r²SCAN+SOC) used 25 vCPU-minutes.", "A calculation may also rest on runs that weren't added for it."]}}